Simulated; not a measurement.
{"title": "Si₃H₈(g) + H* → SiH₃* + Si₂H₆(g), at a surface Si atom on H-covered Si(001)-2×1, strained by +3.0% in its plane", "sort": "exchange with a surface group", "process": "epitaxy on Si from the vapour, or its doping, pretreatment or contamination", "equation": "Si₃H₈(g) + H* → SiH₃* + Si₂H₆(g)", "surface": "H-covered Si(001)-2×1, strained by +3.0% in its plane: rows of dimers, eight to a cell. Each dangling bond bears H. The site is a surface Si atom. In the equation, * marks a group on the surface.", "molecules": ["trisilane"], "series": [{"series": "exchange with a surface group, as the strain changes (reaction: Si₃H₈(g) + H* → SiH₃* + Si₂H₆(g); crystal: Si; face: (001)-2×1; cover of the other sites: H; at a surface Si atom)", "what_changes": "the strain", "here": "strained by +3.0% in its plane"}, {"series": "exchange with a surface group, as the reaction changes (crystal: Si; face: (001)-2×1; cover of the other sites: H; strain: strained by +3.0% in its plane; at a surface Si atom)", "what_changes": "the reaction", "here": "Si₃H₈(g) + H* → SiH₃* + Si₂H₆(g)"}], "method": {"slab": "The slab has 7 atomic layers, and was built, before its strain, at the bulk's r²SCAN+rVV10 lattice constants. Its lowest two layers are held, as is the underside's ending of H. The top's reconstruction and cover were chosen, and weren't tested against others. For this record DFT relaxed all but the 64 held atoms of the slab's 160 (Si₁₁₂H₄₈), in a periodic cell of 15.84 by 15.84 Å at 90° (2.51 nm²) that is 27.5 Å high.", "dft": "Plane-wave PAW DFT in our DFT code, with a cutoff of 510 eV (around which the plane waves fade out), the single k-point (0.25, 0.25), Gaussian smearing of 0.02 eV and a dipole correction. Each gas is one molecule in a box, at the same cutoff. Structures were converged on r²SCAN+rVV10's own forces, to 0.03 eV/Å unless a doubt says otherwise, by our optimiser, in which a learned potential only chooses the next point. Each energy is then a single point with a search for lower electronic states, magnetic ones included. The values in HSE06-D3(BJ), rev-vdW-DF2, RPBE and ωB97M-V are such single points on r²SCAN+rVV10's structures, and not those methods' own minima or saddles. RPBE has no dispersion term, so can put a state that dispersion binds, as it does a large adsorbed molecule, far too high.", "search": "Paths were searched with the potential PET-MAD (PET-MAD-S 1.6, learned from r²SCAN without spin), with D3(BJ) added. From 2 choices of reacting atoms it relaxed 112 poses with the bonds half made, tried to climb from 16 of them to saddles, and drove the bonds from 10 other starts, and found 9 paths, repeats included. The choices were of these sorts: the two bonds swap partners; the molecule's Si atom gives one of its own H atoms to the leaving group, and takes the surface's. 3 of the lowest paths were then tried in DFT. The record gives one that runs downhill from the gas if there is one, and otherwise the lowest, preferring those without side reactions. Each saddle has a negative curvature in DFT, and was followed down on both sides. A lower path, or another reaction altogether, may exist. Any barrier between the gas and the path's start wasn't searched for in DFT.", "clusters": "A value “on a cluster” is the slab's in ωB97M-V, plus the named method's less ωB97M-V's on H18Si7, which is cut from each structure around the reacting atoms, with H on its 8 cut bonds. A gas is its own cluster. Those runs are our DFT code's, all-electron and scalar-relativistic, with the functionals in x2c-TZVPPall with added diffuse functions, and with no counterpoise correction. CCSD(T) is on restricted Hartree–Fock orbitals, with a frozen core and frozen natural orbitals, in x2c-TZVPPall, and MP2 adds the step to x2c-QZVPPall with diffuse functions, without extrapolating. Whatever the cluster leaves out, such as most of a molecule's binding by dispersion, stays the hybrid's. As a test of the cut, the change from r²SCAN+rVV10 to ωB97M-V in the barrier differs by 0.05 eV between cluster and slab, or 3% of that value.", "zero_point_terms": "They are harmonic, from the vibrations of 17 atoms at and around the reacting bonds, with all the others held. Each is for r²SCAN+rVV10's own states, and needn't suit a method whose value is between others.", "warnings": "The optimiser's points go through the program's interface for dynamics, which can warn of a trajectory's energy whenever the search jumps to an unrelated structure. A real change of electronic state at a given structure shows against its single point, and is then listed as a doubt."}, "known_errors": ["This sort of step hasn't been checked against measurements. Where 17 of our saddles' energies from the gas were set against experiments, mostly for small molecules on silicon and metals, r²SCAN+rVV10 was off by 0.38 eV on average (70% of their mean size), and too low in 16. On the same structures the error was 0.30 eV (55%) in rev-vdW-DF2, 0.28 eV (51%) in RPBE.", "In 94 random steps of this kind, a second search with two to four times the tries found a path more than 0.1 eV lower, or one with no barrier, in 6, where barriers averaged 1.0 eV. Six slower ones hadn't ended, and neither search can find a mechanism that wasn't among its routes.", "On our structures, mostly of non-metals, VASP's single points repeated 133 of r²SCAN+rVV10's barriers to 0.008 eV on average (1% of their mean size), and 159 reaction energies to 0.012 eV (1%). A finer k-mesh moved such values by under 0.01 eV on average (under 1%), and by 0.17 eV at most.", "Energies are electronic ones, extrapolated to no smearing, with no zero-point, thermal or entropy terms and no spin–orbit coupling. They hold for this slab and coverage, and the slab's size wasn't varied for this case."], "reacting_bonds": {"site_and_mechanism": "the molecule's Si atom gives one of its own H atoms to the leaving group, and takes the surface's", "bonds_to_form": ["Si162–Si11", "Si162–H159", "H163–Si161"], "bonds_to_break": ["Si162–Si161", "Si162–H163", "Si11–H159"]}, "outcome": "One saddle was found on the path.", "values": [{"quantity": "barrier", "definition": "The energy of the saddle less that of the adsorbed complex. The path itself starts 0.05 eV above the latter, and no barrier between those two was calculated.", "eV": {"r²SCAN+rVV10": 1.88, "CCSD(T) on a cluster": 2.02, "HSE06-D3(BJ)": 1.85, "rev-vdW-DF2": 1.76, "RPBE": 1.6, "ωB97M-V": 1.91}, "agreement": "The slab's 4 methods with dispersion span 0.15 eV, or 8% of r²SCAN+rVV10's value.", "zero_point_term_to_add_eV": {"r²SCAN+rVV10": -0.04}}, {"quantity": "saddle's energy from the gas", "definition": "The energy of the saddle less that of the reactants apart. It's negative where the saddle lies below the gas's level.", "eV": {"r²SCAN+rVV10": 1.43, "CCSD(T) on a cluster": 1.42, "HSE06-D3(BJ)": 1.17, "rev-vdW-DF2": 1.29, "RPBE": 2.01, "ωB97M-V": 1.27}, "agreement": "The slab's 4 methods with dispersion agree on the sign, and span 0.26 eV, or 18% of r²SCAN+rVV10's value. RPBE, without dispersion, has the same sign as r²SCAN+rVV10.", "zero_point_term_to_add_eV": {"r²SCAN+rVV10": -0.01}}, {"quantity": "reverse barrier", "definition": "The energy of the saddle less that of the path's end.", "eV": {"r²SCAN+rVV10": 1.91, "CCSD(T) on a cluster": 2.03, "HSE06-D3(BJ)": 1.86, "rev-vdW-DF2": 1.8, "RPBE": 1.83, "ωB97M-V": 1.89}, "agreement": "The slab's 4 methods with dispersion span 0.11 eV, or 6% of r²SCAN+rVV10's value.", "zero_point_term_to_add_eV": {"r²SCAN+rVV10": -0.04}}, {"quantity": "largest rise", "definition": "Each method's own largest rise from one state to a later one, between the reactants and the products, among the states that it calculated. In r²SCAN+rVV10 it's from the adsorbed complex to the saddle.", "eV": {"r²SCAN+rVV10": 1.88, "CCSD(T) on a cluster": 2.02, "HSE06-D3(BJ)": 1.85, "rev-vdW-DF2": 1.76, "RPBE": 2.01, "ωB97M-V": 1.91}, "agreement": "The slab's 4 methods with dispersion span 0.15 eV, or 8% of r²SCAN+rVV10's value.", "zero_point_term_to_add_eV": {"r²SCAN+rVV10": -0.04}}, {"quantity": "adsorption energy", "definition": "The energy of the adsorbed complex less that of the reactants apart. It's negative where the gas binds, before it reacts. Only places near the reacting sites were searched.", "eV": {"r²SCAN+rVV10": -0.45, "CCSD(T) on a cluster": -0.61, "HSE06-D3(BJ)": -0.68, "rev-vdW-DF2": -0.48, "RPBE": 0.41, "ωB97M-V": -0.64}, "agreement": "The slab's 4 methods with dispersion agree on the sign, and span 0.23 eV, or 51% of r²SCAN+rVV10's value. RPBE, without dispersion, has the opposite sign to r²SCAN+rVV10.", "zero_point_term_to_add_eV": {"r²SCAN+rVV10": 0.03}}, {"quantity": "reaction energy", "definition": "The energy of the products apart less that of the reactants apart. It's negative where the step releases energy. The surface after was relaxed from this path's end, and may not be in its lowest form.", "eV": {"r²SCAN+rVV10": -0.23, "CCSD(T) on a cluster": -0.27, "HSE06-D3(BJ)": -0.32, "rev-vdW-DF2": -0.26, "RPBE": -0.08, "ωB97M-V": -0.27}, "agreement": "The slab's 4 methods with dispersion agree on the sign, and span 0.09 eV, or 39% of r²SCAN+rVV10's value. RPBE, without dispersion, has the same sign as r²SCAN+rVV10.", "zero_point_term_to_add_eV": {"r²SCAN+rVV10": 0.0}}, {"quantity": "reaction energy before anything leaves", "definition": "The energy of the path's end less that of the reactants apart.", "eV": {"r²SCAN+rVV10": -0.48, "CCSD(T) on a cluster": -0.62, "HSE06-D3(BJ)": -0.69, "rev-vdW-DF2": -0.52, "RPBE": 0.18, "ωB97M-V": -0.62}, "agreement": "The slab's 4 methods with dispersion agree on the sign, and span 0.21 eV, or 44% of r²SCAN+rVV10's value. RPBE, without dispersion, has the opposite sign to r²SCAN+rVV10.", "zero_point_term_to_add_eV": {"r²SCAN+rVV10": 0.03}}, {"quantity": "desorption energy of what leaves", "definition": "The energy of the products apart less that of the path's end. It includes the surface's relaxation afterwards, and no barrier to it was searched for.", "eV": {"r²SCAN+rVV10": 0.25, "CCSD(T) on a cluster": 0.34, "HSE06-D3(BJ)": 0.37, "rev-vdW-DF2": 0.25, "RPBE": -0.26, "ωB97M-V": 0.35}, "agreement": "The slab's 4 methods with dispersion agree on the sign, and span 0.12 eV, or 48% of r²SCAN+rVV10's value. RPBE, without dispersion, has the opposite sign to r²SCAN+rVV10.", "zero_point_term_to_add_eV": {"r²SCAN+rVV10": -0.03}}], "rate_constants": {"about": "log₁₀ of rates in s⁻¹ over one saddle at one site, by harmonic transition-state theory. Each takes its method's energies, and r²SCAN+rVV10's quantum vibrations of the atoms that the zero-point terms cover, with those under 50 cm⁻¹ raised to that. The spread is that of the methods with dispersion. It isn't the whole error, since tunnelling, other paths, anharmonic motion and the other atoms' entropy are left out. None is given where a barrier is too low for the theory, or from a molecule that the method binds by under 3kT. They haven't been checked against measurements, and aren't rates of growth or etching.", "tables": [{"of": "From the gas over the saddle. It's for a free site and an ideal gas at 1 Torr, and holds while adsorbed molecules mostly desorb again. None is given where they would mostly fill the site.", "rates": [{"celsius": 400, "log10_per_second": {"r²SCAN+rVV10": -10.1, "CCSD(T) on a cluster": -10.0, "HSE06-D3(BJ)": -8.2, "rev-vdW-DF2": -9.0, "RPBE": -14.4, "ωB97M-V": -8.9}, "spread_in_decades": 1.9}, {"celsius": 600, "log10_per_second": {"r²SCAN+rVV10": -7.5, "CCSD(T) on a cluster": -7.4, "HSE06-D3(BJ)": -6.0, "rev-vdW-DF2": -6.7, "RPBE": -10.8, "ωB97M-V": -6.6}, "spread_in_decades": 1.5}, {"celsius": 800, "log10_per_second": {"r²SCAN+rVV10": -5.8, "CCSD(T) on a cluster": -5.7, "HSE06-D3(BJ)": -4.6, "rev-vdW-DF2": -5.1, "RPBE": -8.5, "ωB97M-V": -5.1}, "spread_in_decades": 1.2}, {"celsius": 1000, "log10_per_second": {"r²SCAN+rVV10": -4.6, "CCSD(T) on a cluster": -4.6, "HSE06-D3(BJ)": -3.6, "rev-vdW-DF2": -4.1, "RPBE": -6.9, "ωB97M-V": -4.0}, "spread_in_decades": 1.0}]}, {"of": "From the adsorbed complex over the saddle. The molecule can desorb instead, so this doesn't rank gases by how readily they react.", "rates": [{"celsius": 400, "log10_per_second": {"r²SCAN+rVV10": -1.3, "CCSD(T) on a cluster": -2.3, "HSE06-D3(BJ)": -1.0, "rev-vdW-DF2": -0.4, "RPBE": null, "ωB97M-V": -1.5}, "spread_in_decades": 1.9}, {"celsius": 600, "log10_per_second": {"r²SCAN+rVV10": 1.9, "CCSD(T) on a cluster": 1.1, "HSE06-D3(BJ)": 2.1, "rev-vdW-DF2": 2.6, "RPBE": null, "ωB97M-V": 1.8}, "spread_in_decades": 1.5}, {"celsius": 800, "log10_per_second": {"r²SCAN+rVV10": 3.9, "CCSD(T) on a cluster": 3.2, "HSE06-D3(BJ)": 4.0, "rev-vdW-DF2": 4.5, "RPBE": null, "ωB97M-V": 3.8}, "spread_in_decades": 1.3}, {"celsius": 1000, "log10_per_second": {"r²SCAN+rVV10": 5.3, "CCSD(T) on a cluster": 4.7, "HSE06-D3(BJ)": 5.4, "rev-vdW-DF2": 5.7, "RPBE": null, "ωB97M-V": 5.2}, "spread_in_decades": 1.0}]}, {"of": "Backwards from the path's end over the saddle. The molecule can desorb instead, so this doesn't rank gases by how readily they react.", "rates": [{"celsius": 400, "log10_per_second": {"r²SCAN+rVV10": -2.3, "CCSD(T) on a cluster": -3.2, "HSE06-D3(BJ)": -1.9, "rev-vdW-DF2": -1.5, "RPBE": null, "ωB97M-V": -2.2}, "spread_in_decades": 1.7}, {"celsius": 600, "log10_per_second": {"r²SCAN+rVV10": null, "CCSD(T) on a cluster": 0.2, "HSE06-D3(BJ)": 1.2, "rev-vdW-DF2": null, "RPBE": null, "ωB97M-V": 1.0}}, {"celsius": 800, "log10_per_second": {"r²SCAN+rVV10": null, "CCSD(T) on a cluster": 2.3, "HSE06-D3(BJ)": 3.1, "rev-vdW-DF2": null, "RPBE": null, "ωB97M-V": 3.0}}, {"celsius": 1000, "log10_per_second": {"r²SCAN+rVV10": null, "CCSD(T) on a cluster": null, "HSE06-D3(BJ)": 4.5, "rev-vdW-DF2": null, "RPBE": null, "ωB97M-V": null}}]}]}, "notes": ["HSE06-D3(BJ)'s values are less sure, since the program warned of the saddle (dispersion reference change)."], "states": {"about": "All of these are r²SCAN+rVV10's, unless a key names another method. An atom's number is its place in the cell, and a bonded neighbour is any atom within about 1.3 times the sum of the covalent radii, which at a saddle can be a mere contact. Energies count from the surface before the step, with any arriving gas far away. An imaginary wavenumber is from DFT's curvature along a direction that the optimiser's model gave, so its size is a lower limit. Stiff vibrations are the harmonic ones above 1300 cm⁻¹, of the atoms around the reacting bonds alone. Bader's charges are left out where their basins were doubtful, and on a slab with covalent bonds between like atoms, where their signs can mislead. Löwdin's are on another scale, and are too positive by the electrons that their orbitals miss, as their mean shows. A slab's gap and edges are those of the whole thin slab at its k-points, surface states and underside included, so they aren't the material's own. Those points omit Γ, so they can overstate even the slab's gap, and serve only to compare states. Where a molecule has no bound empty level, its LUMO is a state of its box. The dipole is the whole cell's, and is positive where its positive end is on top.", "in_order": [{"state": "the surface before the step", "is": "a minimum", "lengths_Å": {"Si11–H159": 1.49}, "stiff_vibrations_per_cm": [2149, 2156], "bonded_neighbours_Å": {"Si11": "H159 1.49, Si23 2.39, Si27 2.39, Si12 2.42", "H159": "Si11 1.49"}, "loewdin_charges_e": {"Si11": 0.15, "H159": -0.04, "mean of all atoms": 0.04}, "gap_eV": {"r²SCAN+rVV10": 1.64, "HSE06-D3(BJ)": 2.09}, "band_edges_from_the_vacuum_eV": {"r²SCAN+rVV10": {"highest_filled": -5.43, "lowest_empty": -3.79}, "HSE06-D3(BJ)": {"highest_filled": -5.67, "lowest_empty": -3.58}}, "dipole_e_Å": 0.14}, {"state": "the arriving gas", "is": "a molecule of Si₃H₈", "lengths_Å": {"H163–Si161": 3.19, "Si162–Si161": 2.34, "Si162–H163": 1.48}, "stiff_vibrations_per_cm": [2191, 2198, 2209, 2213, 2217, 2218, 2220, 2222], "bonded_neighbours_Å": {"Si161": "H171 1.49, H170 1.49, Si162 2.34, Si166 2.34", "Si162": "H163 1.48, H165 1.49, H164 1.49, Si161 2.34", "H163": "Si162 1.48"}, "loewdin_charges_e": {"Si161": 0.24, "Si162": 0.4, "H163": -0.06, "mean of all atoms": 0.05}, "homo_lumo_gap_eV": {"r²SCAN+rVV10": 6.35, "HSE06-D3(BJ)": 6.88}}, {"state": "the adsorbed complex", "is": "a minimum off the path, the lowest that was found with the gas whole, which may lie at another site", "energy_eV": -0.45, "lengths_Å": {"H163–Si161": 3.21, "Si162–Si161": 2.35, "Si162–H163": 1.49, "Si162–H159": 2.79, "Si161–H159": 2.87}, "bonded_neighbours_Å": {"H159": "Si11 1.49", "Si161": "H171 1.49, H170 1.49, Si166 2.34, Si162 2.35", "Si162": "H165 1.49, H164 1.49, H163 1.49, Si161 2.35", "H163": "Si162 1.49"}, "loewdin_charges_e": {"H159": -0.08, "Si161": 0.22, "Si162": 0.38, "H163": -0.1, "mean of all atoms": 0.04}, "gap_eV": {"r²SCAN+rVV10": 1.63, "HSE06-D3(BJ)": 2.09}, "dipole_e_Å": 0.12}, {"state": "the path's start", "is": "a minimum", "energy_eV": -0.4, "lengths_Å": {"Si162–Si11": 4.25, "Si162–H159": 3.44, "H163–Si161": 3.19, "Si162–Si161": 2.34, "Si162–H163": 1.49, "Si11–H159": 1.49}}, {"state": "the saddle", "is": "a saddle", "energy_eV": 1.43, "lengths_Å": {"Si162–Si11": 2.92, "Si162–H159": 2.08, "H163–Si161": 1.54, "Si162–Si161": 2.73, "Si162–H163": 1.9, "Si11–H159": 1.52}, "angles_deg": {"Si161–Si162–Si11": 153, "H163–Si162–Si11": 174, "H159–Si11–Si162": 43, "Si161–Si162–H159": 175, "H163–Si162–H159": 145, "Si11–H159–Si162": 107, "Si162–Si161–H163": 42, "Si162–H163–Si161": 105}, "imaginary_wavenumber_per_cm": 77, "bonded_neighbours_Å": {"Si11": "H159 1.52, Si27 2.39, Si23 2.40, Si12 2.41, Si162 2.92", "H159": "Si11 1.52", "Si161": "H170 1.48, H171 1.50, H163 1.54, Si166 2.34, Si162 2.73", "Si162": "H165 1.51, H164 1.51, H163 1.90, Si161 2.73, Si11 2.92", "H163": "Si161 1.54, Si162 1.90"}, "loewdin_charges_e": {"Si11": 0.17, "H159": -0.03, "Si161": 0.43, "Si162": 0.09, "H163": -0.02, "mean of all atoms": 0.04}, "gap_eV": {"r²SCAN+rVV10": 1.57, "HSE06-D3(BJ)": 2.04}, "dipole_e_Å": 0.19}, {"state": "the path's end", "is": "a minimum", "energy_eV": -0.48, "lengths_Å": {"Si162–Si11": 2.34, "Si162–H159": 1.49, "H163–Si161": 1.48, "Si162–Si161": 5.51, "Si162–H163": 5.19, "Si11–H159": 3.14}, "bonded_neighbours_Å": {"Si11": "Si162 2.34, Si27 2.39, Si23 2.39, Si12 2.43", "H159": "Si162 1.49", "Si161": "H163 1.48, H170 1.49, H171 1.49, Si166 2.34", "Si162": "H164 1.49, H165 1.49, H159 1.49, Si11 2.34", "H163": "Si161 1.48"}, "loewdin_charges_e": {"Si11": 0.0, "H159": -0.07, "Si161": 0.39, "Si162": 0.4, "H163": -0.07, "mean of all atoms": 0.04}, "gap_eV": {"r²SCAN+rVV10": 1.63, "HSE06-D3(BJ)": 2.08}, "dipole_e_Å": 0.15}, {"state": "the surface after the step", "is": "a minimum", "lengths_Å": {"Si162–Si11": 2.34, "Si162–H159": 1.49, "Si11–H159": 3.16}, "stiff_vibrations_per_cm": [2147, 2197, 2207, 2211], "bonded_neighbours_Å": {"Si11": "Si162 2.34, Si23 2.39, Si27 2.39, Si12 2.42", "H159": "Si162 1.49", "Si162": "H165 1.49, H164 1.49, H159 1.49, Si11 2.34"}, "loewdin_charges_e": {"Si11": 0.0, "H159": -0.07, "Si162": 0.41, "mean of all atoms": 0.04}, "gap_eV": {"r²SCAN+rVV10": 1.64, "HSE06-D3(BJ)": 2.09}, "band_edges_from_the_vacuum_eV": {"r²SCAN+rVV10": {"highest_filled": -5.43, "lowest_empty": -3.79}, "HSE06-D3(BJ)": {"highest_filled": -5.68, "lowest_empty": -3.59}}, "dipole_e_Å": 0.13}, {"state": "the leaving gas", "is": "a molecule of Si₂H₆", "lengths_Å": {"H163–Si161": 1.48}, "stiff_vibrations_per_cm": [2208, 2214, 2216, 2218, 2225, 2226], "bonded_neighbours_Å": {"Si161": "H170 1.48, H163 1.48, H171 1.48, Si166 2.33", "H163": "Si161 1.48"}, "loewdin_charges_e": {"Si161": 0.4, "H163": -0.07, "mean of all atoms": 0.05}, "homo_lumo_gap_eV": {"r²SCAN+rVV10": 7.19, "HSE06-D3(BJ)": 7.48}}]}, "structures": {"about": "Positions in Å of the reacting groups and the atoms that hold them, with the vacuum along +z. The slab is periodic in its plane, so two bonded atoms may be printed a cell apart. The minima and saddles are r²SCAN+rVV10's.", "the path's start": "Si11 8.68 7.91 14.77; Si12 11.10 7.91 14.77; Si23 8.05 5.93 13.59; Si27 8.05 9.90 13.61; H159 8.17 7.88 16.17; Si161 12.29 10.44 18.87; Si162 10.15 9.69 18.34; H163 9.12 10.39 19.14; H164 10.04 8.23 18.59; H165 9.85 9.93 16.90; Si166 13.95 9.45 17.54; H167 15.30 9.90 17.99; H168 13.87 7.97 17.66; H169 13.78 9.82 16.11; H170 12.36 11.92 18.76; H171 12.57 10.07 20.29", "the saddle": "Si11 8.73 7.92 14.75; Si12 11.14 7.89 14.77; Si23 8.05 5.93 13.59; Si27 8.04 9.92 13.62; H159 8.17 7.80 16.16; Si161 10.42 10.95 19.01; Si162 9.11 9.24 17.33; H163 9.20 10.01 19.06; H164 9.32 7.99 18.15; H165 7.67 9.52 17.63; Si166 12.44 9.87 18.54; H167 13.51 10.48 19.37; H168 12.31 8.44 18.91; H169 12.82 9.98 17.11; H170 10.10 12.15 18.20; H171 10.42 11.36 20.45", "the path's end": "Si11 8.67 7.92 14.78; Si12 11.10 7.91 14.78; Si23 8.05 5.94 13.58; Si27 8.05 9.89 13.59; H159 6.38 7.11 16.77; Si161 9.55 12.67 18.73; Si162 7.68 7.81 16.91; H163 8.07 12.64 18.78; H164 8.53 7.05 17.86; H165 7.42 9.16 17.47; Si166 10.40 10.50 18.48; H167 11.89 10.51 18.55; H168 9.88 9.63 19.56; H169 10.01 9.91 17.17; H170 9.98 13.55 17.62; H171 10.05 13.24 20.01"}, "run_times": ["relaxations with the learned potential PET-MAD and D3(BJ) (160 atoms): 37 s on 8 vCPUs (AMD EPYC).", "search for the step's paths with the learned potential PET-MAD and D3(BJ) (171 atoms): 4,540 s on 16 vCPUs (AMD EPYC).", "r²SCAN+rVV10 relaxation in our DFT code, with the learned potential PET-MAD choosing the steps, 5 runs (160 to 171 atoms): 90 to 175 s each on 16 vCPUs (AMD EPYC).", "r²SCAN+rVV10 single point in our DFT code, with a search for lower electronic states, 8 runs (160 to 171 atoms): 118 to 214 s each on 16 vCPUs (AMD EPYC).", "r²SCAN+rVV10 relaxation of a molecule in our DFT code, with the learned potential PET-MAD choosing the steps, 2 runs (8 to 11 atoms): 19 to 22 s each on 8 vCPUs (AMD EPYC).", "r²SCAN+rVV10 single point of a molecule in our DFT code, with a search for lower electronic states, 2 runs (8 to 11 atoms): 21 to 31 s each on 8 vCPUs (AMD EPYC).", "r²SCAN+rVV10 search for saddles and their ends in our DFT code, with the learned potential PET-MAD choosing the steps (171 atoms): 2,587 s on 16 vCPUs (AMD EPYC).", "rev-vdW-DF2 single point of a molecule in our DFT code, with a search for lower electronic states, 2 runs (8 to 11 atoms): 13 to 18 s each on 8 vCPUs (AMD EPYC).", "RPBE single point of a molecule in our DFT code, with a search for lower electronic states, 2 runs (8 to 11 atoms): 8 to 9 s each on 8 vCPUs (AMD EPYC).", "HSE06-D3(BJ) single point of a molecule in our DFT code, with a search for lower electronic states, 2 runs (8 to 11 atoms): 20 to 28 s each on 8 vCPUs (AMD EPYC).", "ωB97M-V single point of a molecule in our DFT code, with a search for lower electronic states, 2 runs (8 to 11 atoms): 70 to 118 s each on 8 vCPUs (AMD EPYC, Intel Xeon).", "rev-vdW-DF2 single point in our DFT code, with a search for lower electronic states (160 atoms): 105 s on 16 vCPUs (AMD EPYC).", "RPBE single point in our DFT code, with a search for lower electronic states (160 atoms): 80 s on 16 vCPUs (AMD EPYC).", "HSE06-D3(BJ) single point in our DFT code, with a search for lower electronic states (160 atoms): 19 s on one H200.", "ωB97M-V single point in our DFT code, with a search for lower electronic states (160 atoms): 69 s on one H200.", "rev-vdW-DF2 single points on 4 structures in our DFT code, with a search for lower electronic states (171 atoms): 411 s on 16 vCPUs (AMD EPYC).", "RPBE single points on 4 structures in our DFT code, with a search for lower electronic states (171 atoms): 312 s on 16 vCPUs (AMD EPYC).", "HSE06-D3(BJ) single points on 4 structures in our DFT code, with a search for lower electronic states (171 atoms): 79 s on one H200.", "ωB97M-V single points on 4 structures in our DFT code, with a search for lower electronic states (171 atoms): 302 s on one H200.", "r²SCAN+rVV10 force constants by finite differences in our DFT code, 5 runs (160 to 171 atoms): 622 to 2,300 s each on 16 vCPUs (AMD EPYC).", "r²SCAN+rVV10 force constants by finite differences in our DFT code, 2 runs (8 to 11 atoms): 118 to 328 s each on 8 vCPUs (AMD EPYC).", "single points of a molecule or a capped cluster in HSE06-D3(BJ), ωB97M-V, r²SCAN+rVV10, in a triple-zeta basis, in our DFT code, 7 runs (8 to 25 atoms): 4 to 19 s each on 8 vCPUs (AMD EPYC).", "CCSD(T) of a molecule or a capped cluster in a triple-zeta basis, with MP2 in a quadruple-zeta one, in our DFT code, 4 runs (8 to 17 atoms): 11 to 57 s each on 8 vCPUs (AMD EPYC).", "CCSD(T) of a molecule or a capped cluster in a triple-zeta basis, with MP2 in a quadruple-zeta one, in our DFT code, 3 runs (25 atoms): 119 to 265 s each on 16 vCPUs (AMD EPYC)."]}